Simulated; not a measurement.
{"formula": "SrGa2Al2", "space_group": "I4/mmm", "property": "electric field gradients and quadrupole couplings", "method": {"name": "r²SCAN", "program": "dft", "known_error": "In our tests on 74 crystals, 83 quadrupole couplings of various elements lay typically 10% from the measured ones, and within 25% four times in five, though small ones can be far off."}, "notes": ["The gradients are for atoms at rest. Vzz is the tensor's principal value of largest size. A coupling is the size of eQVzz/h, for the isotope's tabulated quadrupole moment Q (Stone, IAEA, INDC(NDS)-0833, 2021)."], "caution": "Some of these results are doubtful; see the notes after them.", "values": {"sites": {"Sr": {"Vzz_1e21_V_per_m2": 2.05, "asymmetry": 0.0, "isotope": "87Sr", "quadrupole_coupling_size_MHz": 15.1, "highest_NQR_line_MHz": 2.52}, "Ga": {"Vzz_1e21_V_per_m2": 0.66, "asymmetry": 0.0, "isotope": "69Ga", "quadrupole_coupling_size_MHz": 2.72, "highest_NQR_line_MHz": 1.36}, "Al": {"Vzz_1e21_V_per_m2": -1.6, "asymmetry": 0.0, "Vzz_axis": "along c", "isotope": "27Al", "quadrupole_coupling_size_MHz": 5.68, "highest_NQR_line_MHz": 1.7}}}, "structure": {"cell": {"a": 4.364, "c": 11.001}, "sites": [["Sr", "2a", 0, 0, 0], ["Ga", "4e", 0, 0, 0.3841], ["Al", "4d", 0, 0.5, 0.25]], "relaxed_in": "r²SCAN", "starting_structure": "a calculated one from the Materials Project"}, "ground_state": {"method": "r²SCAN", "program": "dft", "energy_above_hull_meV_per_atom": 0, "magnetic_order": "none"}, "notes_on_the_results": {"notes": ["By Löwdin's projections, Al's p orbital along the axis of Vzz holds 0.74 electrons, and the two across it 0.62 each on average. These counts move charge from anions to cations, so they compare only between sites with like neighbours, and to about 0.03 electron. In our tests an imbalance of under 0.2 electron followed the gradient poorly.", "At Sr and Ga, a coarser mesh of k-points may change the gradient by up to a quarter, or by 0.04 × 10²¹ V/m² where it is small."]}, "run_times": {"this_property": ["r²SCAN single point with electric field gradients, 2 runs (5 atoms): 11 s (1,944 k-points) and 17 s (4,000 k-points) on 4 vCPUs (AMD EPYC).", "r²SCAN single point (5 atoms, 864 k-points): 9 s on 4 vCPUs (AMD EPYC).", "Together these used 2.5 vCPU-minutes."]}}